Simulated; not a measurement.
{"formula": "Mn3ZnN", "space_group": "Pm-3m", "property": "vacancy", "of": {"defect": "Mn vacancy", "charge": 0}, "method": {"name": "r²SCAN supercell, relaxed in a fixed cell", "program": "dft", "known_error": "In 25 pure metals the vacancy's energy was 0.3 eV from the measured one on average and up to 1.1 eV off; no alloy or metallic compound was checked, and of magnetic compounds only two oxides, whose O vacancies were 0.3 and 0.9 eV too high."}, "notes": ["It is in an antiferromagnetic supercell of 60 atoms that repeats every 9.6 Å.", "In the compound the chemical potential of Mn is at most its element's, and wherever it is lower, the vacancy costs less by as much.", "The remaining notes are on the crystal's structure and ground state.", "r²SCAN can give a metal moments that are too large, or that the real one lacks, and can choose the wrong order.", "r²SCAN's large moments on Mn made several metals' volumes over 5% too large in our tests."], "caution": "The crystal's structure or ground state is in some doubt; see the notes after the results.", "structure": {"cell": {"a": 3.942}, "sites": [["Mn", "3c", 0, 0.5, 0.5], ["Zn", "1a", 0, 0, 0], ["N", "1b", 0.5, 0.5, 0.5]], "relaxed_in": "r²SCAN", "starting_structure": "a measured one from the Crystallography Open Database"}, "values": {"formation_energy_with_its_atom_put_in_its_element_eV": 0.87, "the_same_with_no_atom_moved_eV": 1.09, "element_as": "antiferromagnetic δ-Mn (space group Im-3m, lower in r²SCAN than its usual form)", "change_of_net_moment_muB": 3.9}, "ground_state": {"method": "r²SCAN", "program": "dft", "energy_above_hull_meV_per_atom": 0, "magnetic_order": "antiferromagnetic"}, "notes_on_the_results": {"notes": ["Relaxing moves the nearest atoms: 2 N by 0.01 Å inwards on average.", "A learned potential (PET-OMat) gave DFT its first guess, and found no other low minimum by pushing the atoms around this vacancy.", "The remaining notes are on the crystal's structure and ground state.", "In its magnetic order, a distortion strains the crystal by up to 1.1% and shifts atoms by up to 0.04 Å, which is averaged out in the structure that is given."]}, "run_times": {"this_property": ["The learned potential PET-OMat, relaxations of a supercell with a vacancy (59 atoms, 1 defect position): 22 s on 16 vCPUs (Intel Xeon).", "r²SCAN relaxation in a fixed cell, 2 runs (3×3×3 k-mesh, spin-polarised, 5 steps): 99 s (60 atoms) and 1.7 min (59 atoms) on 16 vCPUs (AMD EPYC).", "r²SCAN single point, 3 runs (spin-polarised): from 44 s (20 atoms, 648 k-points) to 7.2 min (59 atoms, 6×6×6 k-mesh) on 16 vCPUs (AMD EPYC), summing to 8.9 min.", "r²SCAN single point (20 atoms, 81 k-points, spin-polarised): 27 s on 4 vCPUs (AMD EPYC).", "Together these used 3.4 vCPU-hours.", "Its runs, timed or not, include those on the perfect crystal, but not any shared ones behind its element's energy."]}}